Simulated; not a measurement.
{"formula": "ScHfFeRh", "space_group": "P4mm", "property": "electric field gradients and quadrupole couplings", "method": {"name": "r²SCAN", "program": "dft", "known_error": "In our tests on 74 crystals, none a known magnet or with a U, 83 quadrupole couplings lay typically 10% from the measured ones, but small ones can be far off, and in four salts with nearly degenerate d orbitals Fe's Mössbauer splittings were mostly 1.6 to 3 times too large."}, "notes": ["The gradients are for atoms at rest. Vzz is the tensor's principal value of largest size. A coupling is the size of eQVzz/h, for the isotope's tabulated quadrupole moment Q (Stone, IAEA, INDC(NDS)-0833, 2021).", "Spin–orbit coupling is left out, which can move the gradients at and beside Hf. In our tests it moved some heavy elements' by next to nothing, and Bi's in Bi₂Se₃ by over half.", "The gradients are those of the magnetic state, whose order, uneven filling of the orbitals or slight distortion can give a site a gradient or an asymmetry that the structure's symmetry forbids. Where it makes a site's atoms differ, the largest is given. An NQR line leaves out the hyperfine field of that order, which would split it.", "The remaining notes are on the crystal's structure and ground state.", "r²SCAN puts the magnetic metals Cr, Fe and Co too low in energy beside many of their compounds, so one that has been made can seem unstable, most of all where that element is among its competing phases.", "r²SCAN can give a metal moments that are too large, or that the real one lacks, and can choose the wrong order."], "caution": "Some of these results are doubtful; see the notes after them.", "values": {"sites": {"Sc": {"Vzz_1e21_V_per_m2": -0.78, "asymmetry": 0.07, "Vzz_axis": "along c (towards a neighbouring Hf)", "isotope": "45Sc", "quadrupole_coupling_size_MHz": 4.16, "highest_NQR_line_MHz": 0.892}, "Hf": {"Vzz_1e21_V_per_m2": 0.44, "asymmetry": 0.83, "isotope": "177Hf", "quadrupole_coupling_size_MHz": 35.7, "highest_NQR_line_MHz": 7.09}, "Fe": {"Vzz_1e21_V_per_m2": 1.2, "asymmetry": 0.1}, "Rh": {"Vzz_1e21_V_per_m2": -1.61, "asymmetry": 0.88}}}, "structure": {"cell": {"a": 3.165, "c": 6.427}, "sites": [["Sc", "1a", 0, 0, 0], ["Hf", "1a", 0, 0, 0.4787], ["Fe", "1b", 0.5, 0.5, 0.2509], ["Rh", "1b", 0.5, 0.5, 0.7379]], "relaxed_in": "r²SCAN", "starting_structure": "a calculated one from the Alexandria database"}, "ground_state": {"method": "r²SCAN", "program": "dft", "energy_above_hull_meV_per_atom": 86, "magnetic_order": "antiferromagnetic"}, "notes_on_the_results": {"notes": ["At Hf, Fe and Rh, a coarser mesh of k-points may change the gradient by up to a quarter, or by 0.04 × 10²¹ V/m² where it is small.", "Where the asymmetry is near 1, Vzz's sign and axis say little."]}, "run_times": {"this_property": ["r²SCAN single point with electric field gradients, 2 runs (8 atoms, spin-polarised): 96 s (1,372 k-points) and 3.3 min (2,916 k-points) on 16 vCPUs (AMD EPYC)."]}}